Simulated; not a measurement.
{"formula": "HfZrBiAs", "space_group": "P-3m1", "property": "optical response and colour of a metal", "method": {"name": "r²SCAN", "program": "dft", "known_error": "In our tests on 21 metals, its reflectance near 633 nm missed the measured one by 4 percentage points in the median, but by 19 to 28 in copper, TiN and AuAl₂, and in an earlier test by 38 in VN."}, "notes": ["The spectrum is that of independent particles, without local fields or spin–orbit coupling. The free electrons' damping isn't calculated, but taken as 0.1 eV. The transitions between bands are smeared by 0.1 eV, and their lifetimes, which would smooth peaks and dips, are left out.", "A reflectance is a flat surface's at normal incidence, and the colour is that of its mirror reflection in daylight. They and ε are means over polarisations. The film is free-standing and has that mean ε, and the sunlight is AM1.5G. The sphere is far smaller than the wavelength, and a value for a range is a mean over photon energy. The dip is the lowest clear local minimum from 390 to 750 nm, and its place is only rough.", "The lowest plasmon is taken as the first energy at which ε₁ rises through zero with an ε₂ under 2, or under 5 if that zero is sharp. The strongest peak of energy loss can lie far higher. Over 8 eV ε₁ often grazes zero, so the plasmon can be many eV wide, and another zero could have counted. Its energy hasn't been tested against measurement."], "values": {"unscreened_plasma_energy_of_free_electrons_eV": 2.35, "least_unscreened_plasma_energy_over_polarisations_eV": 2.08, "polarisation_of_plasmon_and_onset": "across c", "lowest_plasmon_eV": 17.61, "interband_onset_eV": null, "reflectance_percent": {"450 nm": 49, "550 nm": 45, "633 nm": 45, "650 nm": 45}, "permittivity_at_633_nm": {"ε1": 6.1, "ε2": 16}, "dip_in_reflectance": {"wavelength_nm": 520, "reflectance_percent": 45}, "interband_ε2": {"0.5 eV": 57, "0.75 eV": 42, "1 eV": 33, "1.25 eV": 28, "1.5 eV": 20, "2 eV": 16, "3 eV": 19, "5 eV": 9.5}, "colour_CIELAB": {"L*": 73, "a*": 2, "b*": -4, "C*": 5}, "sunlight_absorbed_by_an_opaque_piece_percent": 48, "daylight_through_a_10_nm_film_percent": 27, "width_of_hyperbolic_range_eV": 0.0, "absorption_of_a_small_sphere_in_water_um2_per_um3": {"400 to 700 nm": 11, "700 to 1350 nm": 6.0}, "mean_interband_ε2_from_800_to_2500_nm": 34}, "structure": {"cell": {"a": 3.951, "c": 13.474}, "sites": [["Hf", "2d", "1/3", "2/3", 0.1023], ["Zr", "2d", "1/3", "2/3", 0.3957], ["Bi", "2d", "1/3", "2/3", 0.7528], ["As", "1a", 0, 0, 0], ["As", "1b", 0, 0, 0.5]], "relaxed_in": "r²SCAN", "starting_structure": "a calculated one from the Open Quantum Materials Database"}, "ground_state": {"method": "r²SCAN", "program": "dft", "energy_above_hull_meV_per_atom": 1, "magnetic_order": "none"}, "notes_on_the_results": {"notes": ["The free electrons' plasma energy is 2.35 eV (2.5 across c and 2.1 along c). The plasmon is given for light polarised across c, where the crystal conducts best. That polarisation's ε₁ first rises through zero at 0.53 eV, but with an ε₂ of 58 that is too damped to count as a plasmon. The lowest zero that is sharp, or has little loss, is the plasmon at 17.61 eV.", "Up to 8 eV, the mean ε₂ of the transitions between bands has a local peak of 19 at 3.0 eV. For light polarised across c, the ε₂ of the transitions between bands is already over 1 at 0.3 eV, the lowest energy that is looked at, so no onset is given. A clear window, in which it stays under 1 just above the plasmon, is looked for only where the plasmon lies under 5 eV.", "At 633 nm, depending on the polarisation, it reflects 42% across c and 51% along c, a contrast of 9 points.", "The absorption of a small sphere of it in water has no strong, clear peak between 0.5 and 5 eV, but rises to 52 μm² per μm³ by 5 eV. The sphere's plasmon needs ε₁ near −3.5 and a small ε₂.", "From 3.21 eV to 4.22 eV, ε₁ is negative for one polarisation and positive for another, and that is the widest of several such stretches. But to count as hyperbolic it has to be larger in size than ε₂ in both, and no such range is 0.05 eV wide. Within that stretch it comes nearest at 3.58 eV, where ε is −1.7 + 14i across c and 1.5 + 13i along c."]}, "run_times": {"this_property": ["r²SCAN single point with independent-particle optics (8 atoms, 450 k-points, 142 bands, k·p interpolation between the k-points): 2.9 min on 4 vCPUs (Intel Xeon)."]}}